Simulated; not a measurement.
{"formula": "SrMnO(BO3)", "space_group": "Pnma", "property": "magnetic ordering temperature, exchange couplings and magnons", "method": {"name": "r²SCAN+U (U = 1.7 eV on Mn) fit to collinear orders' energies, with a classical Monte Carlo", "program": "The DFT code and UppASD 6.0.2", "known_error": "On oxides and fluorides with a U it was mostly too low, and came within a quarter of the measured ordering temperature for 7 of 9 in our first test but only 1 of 11 in a second, where it gave 0.1 to 2 times the measured one, and it was far too high for a ferromagnetic iodide."}, "notes": ["These values belong to the calculated collinear order, which may well not be the real one, and another order would have others.", "The couplings are from the energies of collinear orders, with the relaxed crystal held. 15 runs were made, in cells of up to 56 atoms. The k-meshes have 16 to 36 points.", "The Curie–Weiss temperature is much rougher than an ordering temperature, and can have the wrong sign where couplings compete.", "A coupling's neighbours are the number of such pairs that an atom of its first site has, on average.", "With the same couplings, quantum spins S would have mean-field and Curie–Weiss temperatures (S + 1)/S times as large as these classical ones.", "With a U the couplings and magnons may still be too strong. Classical spins order too low, which can hide that in the temperature.", "The remaining notes are on the crystal's structure and ground state.", "In our tests on oxides, the gap in r²SCAN with a U missed measured ones by 0.5 eV on average, and was about as often too wide as too narrow.", "r²SCAN+U can choose the wrong magnetic order, or give one to a crystal that really has none."], "caution": "The crystal's structure or ground state is in some doubt; see the notes after the results.", "values": {"curie_temperature_K": 18, "mean_field_temperature_K": 90, "curie_weiss_temperature_K": 90, "model_keeps_the_order": true, "magnon_bandwidth_meV": 25, "spin_wave_stiffness_meV_Å2": 5.5, "exchange_stiffness_pJ_per_m": 0.11, "mean_spins_with_what_they_induce_μB": {"Mn": 4.0}, "chief_couplings": [{"pair": "Mn–Mn", "distance_Å": 2.99, "neighbours": 2, "J_meV": 12.1}, {"pair": "Mn–Mn", "distance_Å": 5.45, "neighbours": 4, "J_meV": -0.1}, {"pair": "Mn–Mn", "distance_Å": 5.99, "neighbours": 2, "J_meV": -0.7}, {"pair": "Mn–Mn", "distance_Å": 6.21, "neighbours": 8, "J_meV": 0.13}, {"pair": "Mn–Mn", "distance_Å": 6.84, "neighbours": 4, "J_meV": -0.01}]}, "structure": {"cell": {"a": 6.152, "b": 5.986, "c": 8.987}, "sites": [["Sr", "4c", 0.0143, 0.25, 0.3521], ["Mn", "4a", 0, 0, 0], ["B", "4c", 0.1936, 0.25, 0.7427], ["O", "4c", 0.1259, 0.25, 0.0889], ["O", "4c", 0.2323, 0.25, 0.5915], ["O", "8d", 0.1725, 0.0478, 0.8168]], "relaxed_in": "r²SCAN+U (U = 1.7 eV on Mn)", "starting_structure": "a calculated one from the Open Quantum Materials Database"}, "ground_state": {"method": "r²SCAN+U", "program": "dft", "energy_above_hull_meV_per_atom": 0, "magnetic_order": "ferromagnetic", "kind_of_order_is_decided_in_this_method": false}, "notes_on_the_results": {"notes": ["They are fitted to E = −Σ J e·e over pairs of unit vectors, so a positive J favours parallel spins. There are 7 couplings, out to 6.8 Å, which take in those of longer bonds. Of the couplings, 1 is too small to tell from none, and taken as none. The fit misses the energies by 0.02 meV per spin, where those energies span 25 meV per spin.", "All of one atom's couplings add up to: Mn +23.4 meV.", "In the model this order is stable against every small turn, so no spiral, canting or other order lies lower.", "The magnons are from linear spin-wave theory without anisotropy. Their stiffness is the geometric mean of three principal values that run from 1.2 to 43 meV Å².", "The remaining notes are on the crystal's structure and ground state.", "The magnetic order is undecided, since the lowest states are too close to rank with confidence.", "The gap depends on the order: in r²SCAN+U and on the same k-points, another state, with opposed spins and no net moment, has a gap that is 0.18 eV wider."]}, "run_times": {"this_property": ["r²SCAN+U single point, 14 runs (spin-polarised): from 14 s (28 atoms, 36 k-points) to 44 s (56 atoms, 16 k-points) on 16 vCPUs (AMD EPYC), summing to 6.2 min.", "r²SCAN+U single point (28 atoms, 36 k-points, spin-polarised): 28 s on 4 vCPUs (AMD EPYC).", "UppASD, classical Heisenberg Monte Carlo temperature scan with the model's ground state and spin waves (4 spins and 40 couplings per cell, supercells of some thousands of spins): 20 s on 16 vCPUs (Intel Xeon).", "Together these used 1.8 vCPU-hours."]}}